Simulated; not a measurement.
{"formula": "Ba2ZnBi2", "space_group": "Ibam", "property": "Seebeck coefficient against doping and temperature", "of": {"carriers": "holes"}, "method": {"name": "Boltzmann equation at a constant relaxation time, on HSE06's bands with spin–orbit coupling, as our own script fitted them to its levels and r²SCAN's", "program": "The DFT code and BoltzTraP2 26.3.1", "known_error": "In our tests on five undoped semimetals at 300 K, it had the wrong sign in two, and missed the measured coefficients by 8 to 79 μV/K, while it gave another, Fe₂VAl, a false gap of about 1 eV. In later tests with the DFT code on ScAs and WSi₂, whose bands overlap by over 1 eV, it had the right signs, and missed their small coefficients by up to 7 μV/K. Our only test on a doped crystal whose bands overlap by over 0.1 eV in r²SCAN was Cu₃SbSe₄, which is really a semiconductor, and there it missed measured coefficients by up to 370 μV/K."}, "notes": ["BoltzTraP2 interpolated the bands from 310 k-points that symmetry leaves distinct, and misses further points near the edges by about 1 meV.", "Each mass is that of one parabolic band with as many holes and the same conductivity or Seebeck coefficient. Those are of the holes alone, and count the undoped crystal's own among them.", "The values without an axis are for grains of all orientations side by side.", "While one sign of carrier conducts, the coefficient depends on how the relaxation time changes with energy, and not on its length. The second set of values has scattering in proportion to the density of states, which in doped crystals missed measurements by more, nearly always falling short, and sometimes had the wrong sign. Among undoped semimetals it had the measured sign in CoSi, NbP, NbAs, TaAs and ScAs, but on r²SCAN's bands not in Fe₂VAl.", "Doping only moves the Fermi level in the static crystal's bands, which is crude at 10²¹ per cm³. Phonon drag and polarons are left out, and whether the crystal can be so doped or so heated isn't calculated.", "The remaining notes are on the crystal's structure and ground state.", "Without spin–orbit coupling, the gap in r²SCAN+rVV10 of a compound of Pb, Bi or Po can be far wider than the real one, as it is in PbTe and Bi₂Te₃.", "With spin–orbit coupling a gap in r²SCAN+rVV10 is usually too narrow, so it needn't be nearer the real one than the gap without."], "caution": "Some of these results are doubtful; see the notes after them.", "values": {"net_doping_per_cm3": [1e+18, 1e+19, 1e+20, 1e+21], "seebeck_coefficient_microvolt_per_K": {"300 K": [23, 29, 52, 17], "600 K": [27, 34, 76, 35], "900 K": [27, 32, 73, 52]}, "seebeck_coefficient_with_scattering_by_density_of_states_microvolt_per_K": {"300 K": [75, 76, 28, -3], "600 K": [64, 64, 49, -2], "900 K": [55, 55, 52, 2]}, "seebeck_coefficient_by_axis_microvolt_per_K": {"a": {"300 K": [58, 62, 58, 13], "600 K": [68, 73, 95, 27], "900 K": [66, 71, 100, 41]}, "b": {"300 K": [-17, -9, 40, 10], "600 K": [-26, -20, 38, 20], "900 K": [-34, -29, 14, 29]}, "c": {"300 K": [49, 53, 57, 23], "600 K": [62, 68, 94, 48], "900 K": [63, 68, 101, 69]}}, "conductivity_over_relaxation_time_1e18_per_ohm_m_s": {"300 K": [4.6, 4.7, 8.4, 46], "600 K": [6.9, 7.1, 9.5, 45], "900 K": [10, 10, 12, 44]}, "conductivity_over_relaxation_time_by_axis_1e18_per_ohm_m_s": {"a": {"300 K": [3.5, 3.7, 7.9, 50], "600 K": [5.7, 5.9, 9.0, 47], "900 K": [8.5, 8.7, 11, 45]}, "b": {"300 K": [6.0, 6.0, 8.3, 27], "600 K": [8.5, 8.5, 9.4, 26], "900 K": [11, 11, 12, 25]}, "c": {"300 K": [4.3, 4.5, 9.0, 62], "600 K": [6.6, 6.8, 10, 62], "900 K": [10, 10, 13, 61]}}, "undoped_seebeck_coefficient_microvolt_per_K": {"300 K": 22, "600 K": 27, "900 K": 26}, "undoped_seebeck_coefficient_with_scattering_by_density_of_states_microvolt_per_K": {"300 K": 75, "600 K": 64, "900 K": 55}, "undoped_seebeck_coefficient_by_axis_microvolt_per_K": {"a": {"300 K": 57, "600 K": 68, "900 K": 65}, "b": {"300 K": -18, "600 K": -27, "900 K": -34}, "c": {"300 K": 48, "600 K": 61, "900 K": 62}}, "undoped_conductivity_over_relaxation_time_1e18_per_ohm_m_s": {"300 K": 4.6, "600 K": 6.9, "900 K": 10}, "undoped_conductivity_over_relaxation_time_by_axis_1e18_per_ohm_m_s": {"a": {"300 K": 3.5, "600 K": 5.6, "900 K": 8.5}, "b": {"300 K": 6.0, "600 K": 8.6, "900 K": 11}, "c": {"300 K": 4.3, "600 K": 6.6, "900 K": 9.9}}, "undoped_carriers_of_each_sign_per_cm3": {"300 K": 3.5e+19, "600 K": 5.8e+19, "900 K": 9.1e+19}, "fermi_level_below_the_valence_band_top_eV": {"300 K": [0.11, 0.12, 0.2, 0.58], "600 K": [0.13, 0.13, 0.2, 0.58], "900 K": [0.14, 0.14, 0.2, 0.56]}, "conductivity_mass_in_electron_masses": {"300 K": [0.31, 0.31, 0.35, 0.61], "600 K": [0.35, 0.35, 0.37, 0.62], "900 K": [0.39, 0.39, 0.41, 0.65]}, "seebeck_mass_in_electron_masses": {"300 K": [0.43, 0.43, 0.42, 0.56], "600 K": [0.44, 0.44, 0.46, 0.59], "900 K": [0.48, 0.49, 0.5, 0.58]}, "highest_power_factor_over_relaxation_time_1e10_W_per_m_K2_s": {"300 K": 2.8, "600 K": 9.2, "900 K": 16}, "doping_at_that_power_factor_per_cm3": {"300 K": 3e+20, "600 K": 3e+20, "900 K": 4e+20}, "seebeck_coefficient_at_that_power_factor_microvolt_per_K": {"300 K": 37, "600 K": 68, "900 K": 80}, "overlap_of_these_bands_eV": 0.15}, "structure": {"cell": {"a": 7.299, "b": 14.372, "c": 7.096}, "sites": [["Ba", "8j", 0.207, 0.3647, 0], ["Zn", "4a", 0, 0, 0.25], ["Bi", "8j", 0.2088, 0.1129, 0]], "relaxed_in": "r²SCAN+rVV10", "starting_structure": "a measured one from the Crystallography Open Database"}, "ground_state": {"method": "r²SCAN+rVV10", "program": "dft", "energy_above_hull_meV_per_atom": 0, "magnetic_order": "none"}, "notes_on_the_results": {"notes": ["The bands are r²SCAN's, corrected by a fit to HSE06's own levels at 48 k-points. Near the edges the fit misses a point that is left out of it by about 9 meV, on average.", "The bands have an overlap of 0.15 eV, against an overlap of 0.16 eV in r²SCAN with spin–orbit coupling. A narrow gap or an overlap can change much with the method, and these results with it.", "Within 0.3 eV of their top, the valence bands have maxima at Γ (one valley) and at Γ (one valley, 0.05 eV lower).", "The undoped crystal's own electrons and holes change the coefficient by 10 μV/K or more up to 10¹⁹ per cm³ at 300 K, up to 10²⁰ at 600 K and up to 10²⁰ at 900 K, and the second set's often at heavier doping and lower temperature too. Those values hang on the overlap, and on giving electrons and holes the same relaxation time.", "The undoped values hang on the overlap, and the coefficient above all on the assumption that electrons and holes have the same relaxation time.", "The highest power factor is sought among the dopings of 10¹⁷ to 10²¹ per cm³ that give the coefficient the carriers' own sign, and leave the Fermi level within 0.5 eV of the overlap. At 300, 600 and 900 K its coefficient is under 100 μV/K in size, so the carriers' own conduction of heat would leave a poor thermoelectric."]}, "run_times": {"this_property": ["r²SCAN single point, 2 runs (10 atoms): 9 s (32 k-points) and 12 s (120 k-points) on 4 vCPUs (AMD EPYC).", "r²SCAN single point with band energies (10 atoms, 72 k-points, bands at 80 k-points): 10 s on 16 vCPUs (AMD EPYC).", "r²SCAN single point with band energies (10 atoms, 72 k-points, bands at 22 k-points): 17 s on 4 vCPUs (AMD EPYC).", "r²SCAN+SOC single point with band energies, 10 runs (10 atoms, 48 k-points): from 13 s (bands at 8 k-points) to 46 s (bands at 84 k-points) on 16 vCPUs (AMD EPYC), summing to 4.6 min.", "Gaussian-process model of a hybrid's correction to the bands, 4 runs: 2 s each on 4 vCPUs (AMD EPYC), summing to 8 s.", "HSE06+SOC single point with band energies, 3 runs (10 atoms, 16 k-points, light settings): from 9.8 min (bands at 12 k-points) to 15 min (bands at 18 k-points) on 32 vCPUs (AMD EPYC), summing to 36 min.", "BoltzTraP2, band interpolation and Boltzmann transport (10 atoms, 8 bands, 310 irreducible k-points): 12 s on 4 vCPUs (AMD EPYC).", "BoltzTraP2, band interpolation and search for valleys (10 atoms, 8 bands, 310 irreducible k-points): 9 s on 4 vCPUs (AMD EPYC).", "Together these used 21 vCPU-hours."]}}